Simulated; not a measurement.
{"formula": "La2Ag6Ga3", "space_group": "P-62m", "property": "Bader charges", "method": {"name": "r²SCAN, with Bader's analysis of the density", "program": "our DFT code", "known_error": "In our tests on over 100 crystals, our DFT code's and VASP's mean charges of an element differed by 0.01 e in the median, and by about 0.3 e at most, in perchlorates, where our DFT code's match a calculation with all the electrons."}, "notes": ["A Bader charge is not an oxidation state: in a salt it's usually smaller, and in an alloy it also counts how the atoms share the space.", "Our own script averages the atoms' charges, and gives any maximum of the density on a bond between two like atoms of a non-metal or metalloid to those atoms.", "Electrons between the atoms, as in an electride, count as an atom's unless the density has a maximum there."], "values": {"mean_charges_e": {"La": 1.53, "Ag": -0.41, "Ga": -0.21}, "mean_basin_volumes_Å3": {"La": 23.6, "Ag": 21.7, "Ga": 19.4}}, "structure": {"cell": {"a": 7.837, "c": 4.43}, "sites": [["La", "2c", "1/3", "2/3", 0], ["Ag", "3f", 0.203, 0, 0], ["Ag", "3g", 0.7118, 0, 0.5], ["Ga", "3g", 0.3796, 0, 0.5]], "relaxed_in": "r²SCAN", "starting_structure": "a calculated one from the Alexandria database"}, "ground_state": {"method": "r²SCAN", "program": "our DFT code", "energy_above_hull_meV_per_atom": 79, "magnetic_order": "none"}, "run_times": {"this_property": ["Our DFT code, r²SCAN single point with Bader charges (11 atoms, 539 k-points): 68 s on 4 vCPUs (Intel Xeon)."]}}